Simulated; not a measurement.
{"formula": "K2In2B2P4O16(OH)2", "space_group": "P-1", "property": "surface energy and band edges", "of": {"face": "(0 0 1)", "termination": "O, with K at 0.51 Å beneath it as cut"}, "method": {"name": "r²SCAN on a slab, with HSE06 for the band edges that are marked so", "program": "dft", "known_error": "In our tests on ten faces, ionisation energies were on average 0.4 eV off in HSE06 and 0.8 in r²SCAN, and up to 1.1 and 1.7 too low (MgO), and seven faces' affinities 0.3 and 0.4 eV off on average, and up to 0.9 and 1.2; the surface energy is untested."}, "notes": ["The band edges are the crystal's own, and leave out the face's states in the gap.", "The cut breaks 13.9 K–O (2.94 to 3.03 Å) and 4.6 In–O (2.12 Å) bonds per nm², for the two new faces together.", "The slab is bare and stoichiometric. A learned potential (PET-OMat) chose its cut and starting positions, from which r²SCAN relaxed it, with its middle held. A reconstruction may have been missed.", "The remaining notes are on the crystal's structure and ground state.", "The gap in r²SCAN is typically 20 to 30% too narrow, by our tests."], "caution": "Some of these results are doubtful; see the notes after them.", "values": {"surface_energy_J_per_m2": 0.55, "ionisation_energy_eV": 7.44, "electron_affinity_eV": 2.32, "ionisation_energy_hse06_eV": 8.31, "electron_affinity_hse06_eV": 1.99, "gap_at_face_eV": 4.1, "filled_surface_states_above_valence_top_eV": 0.89, "empty_surface_states_below_conduction_bottom_eV": 0.13, "tensile_surface_stress_averaged_over_directions_N_per_m": 1.5, "outer_atoms_move_out_from_slab_middle_A": {"O": 0.06}}, "structure": {"cell": {"a": 5.273, "b": 8.216, "c": 8.475, "alpha": 88.57, "beta": 79.77, "gamma": 87.03}, "sites": [["K", "2i", 0.2207, 0.3252, 0.1127], ["In", "2i", 0.2245, 0.8071, 0.2001], ["H", "2i", 0.0686, 0.8648, 0.5227], ["B", "2i", 0.3927, 0.7347, 0.5572], ["P", "2i", 0.282, 0.9332, 0.8118], ["P", "2i", 0.3058, 0.4254, 0.6981], ["O", "2i", 0.0229, 0.9785, 0.7578], ["O", "2i", 0.0583, 0.3699, 0.7996], ["O", "2i", 0.2392, 0.8058, 0.9481], ["O", "2i", 0.2205, 0.8157, 0.4569], ["O", "2i", 0.2449, 0.6045, 0.6496], ["O", "2i", 0.3689, 0.3239, 0.5423], ["O", "2i", 0.4129, 0.0811, 0.8557], ["O", "2i", 0.4694, 0.5853, 0.2108], ["O", "2i", 0.4669, 0.849, 0.6682]], "relaxed_in": "r²SCAN", "starting_structure": "a calculated one from the Materials Project", "slab": {"atoms": 90, "thickness_A": 25.0, "surface_cell": {"a": 5.27, "b": 8.22, "gamma": 87.0}}}, "ground_state": {"method": "r²SCAN", "program": "dft", "energy_above_hull_meV_per_atom": 0, "magnetic_order": "none"}, "notes_on_the_results": {"notes": ["Hydrogen atoms well under the face turn as it relaxes, so a thicker slab may have a lower surface energy, and a thinner slab gives 0.55 J/m².", "The surface stress isn't converged with thickness: a thinner slab gives 0.8 N/m."]}, "run_times": {"this_property": ["The learned potential PET-OMat, first guess at the structure, which DFT may not use (30 atoms): 22 s on 4 vCPUs (Intel Xeon).", "The learned potential PET-OMat, screening and relaxations of candidate slabs, 4 runs: from 5.0 min (at most 128 atoms, 1 face) to 17 min (at most 128 atoms, 13 faces) on 16 vCPUs (AMD EPYC), summing to 36 min.", "r²SCAN relaxation in a fixed cell, 6 runs (cell with vacuum): from 35 s (60 atoms, 8 k-points, 9 steps) to 2.1 min (120 atoms, 4 k-points, 15 steps) on 16 vCPUs (AMD EPYC), summing to 8.8 min.", "r²SCAN single point, 12 runs: from 9 s (30 atoms, 48 k-points) to 96 s (180 atoms, 6 k-points, cell with vacuum) on 16 vCPUs, summing to 5.8 min.", "r²SCAN single point with band energies, 3 runs (cell with vacuum): from 68 s (90 atoms, 8 k-points, bands at 22 k-points) to 3.2 min (180 atoms, 6 k-points, bands at 17 k-points) on 16 vCPUs (AMD EPYC), summing to 5.9 min.", "r²SCAN single point with band energies, 2 runs (30 atoms, bands at 1 k-point): 14 s (18 k-points) and 16 s (24 k-points) on 4 vCPUs (AMD EPYC).", "HSE06 single point with band energies (30 atoms, 18 k-points, bands at 2 k-points): 23 s on 16 vCPUs (AMD EPYC).", "HSE06 single point, 3 runs (cell with vacuum): from 62 s (60 atoms, 6 k-points) to 1.7 min (120 atoms, 2 k-points) on 16 vCPUs (AMD EPYC), summing to 4.1 min.", "Together these used 16 vCPU-hours.", "These runs were for 3 cuts of its faces together."]}}